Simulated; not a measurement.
{"formula": "Sc2Ti2CSb2", "space_group": "I4/mmm", "property": "Mössbauer parameters", "of": {"nucleus": "121Sb"}, "method": {"name": "r²SCAN", "program": "dft", "known_error": "In our tests its isomer shifts missed 16 measured ones by 0.5 mm/s on average, and its quadrupole couplings missed 83 measured ones of various elements, three of them Sb's, by 10% in the median."}, "notes": ["The parameters are for atoms at rest. Velocities are for the γ ray of 37.13 keV. The coupling is eQVzz, for the ground level's tabulated quadrupole moment Q of −543 mb (Stone, IAEA, INDC(NDS)-0833, 2021).", "The hyperfine field rests on the calculated magnetic order, leaves out its orbital and dipolar parts, and isn't given as a value. At Sb in Pd₂MnSb it was 15% too large (Phys. Rev. C 13, OSTI 7362589).", "The isomer shift is against InSb, from the density at the nucleus by a straight line that is fitted to the measured shifts of 16 sites. In our tests that line put InSb itself at +0.47 mm/s, and not at zero. How well it ranks similar crystals hasn't been tested.", "Spin–orbit coupling is left out, which can move the gradients at and beside Sb. In our tests it moved some heavy elements' by next to nothing, and Bi's in Bi₂Se₃ by over half.", "The gradients are those of the magnetic state, whose order, uneven filling of the orbitals or slight distortion can give a site a gradient or an asymmetry that the structure's symmetry forbids."], "caution": "Some of these results are doubtful; see the notes after them.", "structure": {"cell": {"a": 4.225, "c": 14.705}, "sites": [["Sc", "4e", 0, 0, 0.1567], ["Ti", "4c", 0, 0.5, 0], ["C", "2a", 0, 0, 0], ["Sb", "4e", 0, 0, 0.3586]], "relaxed_in": "r²SCAN", "starting_structure": "a calculated one from the Alexandria database"}, "values": {"sites": {"Sb": {"isomer_shift_mm_per_s": 1.89, "quadrupole_coupling_mm_per_s": 0.29, "Vzz_1e21_V_per_m2": -0.65, "asymmetry": 0.62, "Vzz_axis": "along c (towards a neighbouring Sc)", "contact_hyperfine_field_T": null}}}, "ground_state": {"method": "r²SCAN", "program": "dft", "energy_above_hull_meV_per_atom": 52, "magnetic_order": "antiferromagnetic"}, "notes_on_the_results": {"notes": ["At Sb, a coarser mesh of k-points changes the quadrupole coupling by 0.02 mm/s.", "At Sb the calculation gives a contact hyperfine field of zero.", "By Löwdin's projections, Sb's valence shell holds 1.56 s and 4.01 p electrons, of which the p orbital along the axis of Vzz holds 1.35 electrons, and the two across it 1.33 each on average. These counts move charge from anions to cations, so they compare only between sites with like neighbours, and to about 0.03 electron. In our tests an imbalance of under 0.2 electron followed the gradient poorly. In a few test crystals an s electron was worth about −19 mm/s of shift, and a p electron +1.", "The remaining notes are on the crystal's structure and ground state.", "Only some starts reach its moments, and DFT often gives such a metal moments that the real one lacks, so this one's may not be real."]}, "run_times": {"this_property": ["r²SCAN single point with electric field gradients, 2 runs (14 atoms, spin-polarised): 61 s (420 k-points) and 2.1 min (864 k-points) on 16 vCPUs (AMD EPYC).", "r²SCAN single point (14 atoms, 400 k-points, spin-polarised): 43 s on 16 vCPUs (AMD EPYC).", "Together these used 61 vCPU-minutes."]}}